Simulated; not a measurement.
{"formula": "AsTe", "space_group": "Fm-3m", "property": "vacancy", "of": {"defect": "Te vacancy", "charge": 0}, "method": {"name": "r²SCAN+rVV10 supercell, relaxed in a fixed cell", "program": "dft", "known_error": "In 25 pure metals the vacancy's energy was 0.3 eV from the measured one on average and up to 1.1 eV off; no alloy or metallic compound was checked, and of magnetic compounds only two oxides, whose O vacancies were 0.3 and 0.9 eV too high."}, "notes": ["It is in a supercell of 54 atoms that repeats every 12.5 Å.", "Its cell was run without spin, so no moment was looked for.", "The values leave out spin–orbit coupling.", "The remaining notes are on the crystal's structure and ground state.", "A real form can lie above another if it is made at high pressure or temperature. DFT can also misrank two forms, as r²SCAN puts rutile above anatase, and hcp Co above bcc."], "caution": "The crystal's structure or ground state is in some doubt; see the notes after the results.", "structure": {"cell": {"a": 5.875}, "sites": [["As", "4a", 0, 0, 0], ["Te", "4b", 0.5, 0.5, 0.5]], "relaxed_in": "r²SCAN+rVV10", "starting_structure": "a calculated one from the Materials Project"}, "values": {"formation_energy_with_its_atom_put_in_its_element_eV": -0.09, "the_same_with_no_atom_moved_eV": 1.56, "element_as": "trigonal Te (space group P3_121)", "change_of_net_moment_muB": null}, "ground_state": {"method": "r²SCAN+rVV10", "program": "dft", "energy_above_hull_meV_per_atom": 125, "magnetic_order": "none"}, "notes_on_the_results": {"notes": ["Since its energy is below zero, the perfect crystal would give up some Te to the element.", "Relaxing moves the nearest atoms: 6 As by 0.07 to 1.72 Å inwards. The distances that shorten by 0.4 Å or more, to under 3.6 Å, are 1 As–As from 4.15 to 2.36 Å, 4 As–As from 4.15 to 2.51 Å and 2 As–As from 4.15 to 3.58 Å.", "The final run's finer k-points lowered the vacancy's energy by 0.37 eV, which is included. A learned potential (PET-OMat) gave DFT its first guess. It also pushed the atoms around this vacancy to look for other minima, and the lowest that it reached in that way led DFT to the form that counts. Such a search can miss a still lower one. Also relaxed: the same site from the undistorted crystal, 1.42 eV higher (its largest move is As's 0.11 Å). That comparison is only on the relaxation's coarser k-points.", "The remaining notes are on the crystal's structure and ground state.", "Another structure of this formula, one built by analogy with a form of SbTe, in space group P-3m1, whose strongest bonds, judged by their lengths, form layers, lies 88 meV per atom below the crystal."]}, "run_times": {"this_property": ["The learned potential PET-OMat, relaxations of a supercell with a vacancy (53 atoms, 1 defect position): 24 s on 16 vCPUs (Intel Xeon).", "r²SCAN+rVV10 relaxation in a fixed cell, 3 runs (16 k-points): from 32 s to 91 s (both of those: 53 atoms, 6 steps) on 16 vCPUs (AMD EPYC), summing to 3.3 min.", "r²SCAN+rVV10 single point, 2 runs (2 atoms): 5 s (432 k-points) and 6 s (15×15×15 k-mesh) on 4 vCPUs (AMD EPYC).", "r²SCAN+rVV10 single point, 2 runs (53 atoms): 16 s (16 k-points) and 2.8 min (5×5×5 k-mesh) on 16 vCPUs (AMD EPYC).", "Together these used 1.8 vCPU-hours.", "Its runs, timed or not, include those on the perfect crystal, but not any shared ones behind its element's energy."]}}